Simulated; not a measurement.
{"material": "BiScO₃/Sr₀.₅Pb₀.₅Zr₀.₂₅Ti₀.₇₅O₃ on BiScO₃(001)", "family": "junctions of perovskite oxides", "design": {"substrate": "BiScO3", "face": "001", "first": "BiScO3", "second": "Sr0.5Pb0.5Zr0.25Ti0.75O3"}, "junction": "BiScO₃/Sr₀.₅Pb₀.₅Zr₀.₂₅Ti₀.₇₅O₃ on BiScO₃(001)", "structure": "perovskite", "substrate": "BiScO₃", "face": "(001)", "method": {"program": "dft", "version": "0.2.0 for most permittivities and relaxations of superlattices", "settings": "PAW at 520 eV. Each layer is relaxed in r²SCAN as a strained bulk crystal. Its band edges are those of a dielectric-dependent hybrid, which is PBE0 with its share of exact exchange set once to the inverse of the layer's electronic permittivity in r²SCAN. r²SCAN adds the shifts from a finer k-mesh and from spin–orbit coupling. The potentials at the atoms of an r²SCAN superlattice line up the two layers, whose middles are held while the interfaces relax, and the barriers are the mean of its two interfaces'."}, "check_against_measurements": {"summary": "The barrier for holes was compared with five measured junctions (Schafranek et al., 2011; Treske et al., 2015; Baniecki et al., 2017; Kim et al., 2019; Hoffmann et al., 2026), which are too few for a verdict. Two of the five are photoemission values that their authors think 0.3 and 0.4 eV too small, and two more junctions were left out since laboratories disagree. Its mean error was 0.58 eV in a value, more than the measured values' mean size of 0.34 eV, and 0.43 eV in a change between two junctions, which beats predicting no change (0.73 eV) only through one of the five. Two barriers calculated as 1.1 eV were measured as 0.16 and 0.30 eV, and one calculated as −0.54 eV as 0.15 eV. HSE06, which hadn't been chosen beforehand, did better on the same five, with 0.37 eV in a value and 0.16 eV in a change. The barrier for electrons did worse than predicting no change, with a mean error of 1.2 eV on six junctions, whose values were derived from valence offsets and gaps, or from tunnelling fits that their authors call underestimates (Kim et al., 2017 and 2019; Cho et al., 2021). Alloys and the gaps are unchecked.", "properties": {"barrier for holes": {"bar": "missed, with too few cases, an error in a change of 0.43 eV, against a bar of 0.35 and 0.73 for predicting no change, and an error in a value of 0.58 eV, against a bar of 0.17", "least_change_taken_as_resolved": "0.75 eV"}}, "failed": {"barrier for electrons": "an error in a change of 0.83 eV, against a bar of 0.13 and 0.27 for predicting no change"}}, "warnings": "An alloy is one small ordered cell, the interfaces are undoped, and the atoms don't vibrate. Whether a layer could be grown, or would relax its strain, separate or take another structure, is untested. Each bulk layer keeps a centre of inversion, so a ferroelectric is calculated unpolarised. The superlattice's free planes can polarise. In five junctions with a titanate, barring their moves in the plane changed the r²SCAN line-up by up to 0.05 eV. Relaxed in the DFT code's r²SCAN, eleven alloys' lattice constants lay from 0.1% below to 0.8% above the interpolated ones, so an alloy's strains can be out by that much. Two B cations in equal amounts are in rock-salt order, whose gap may be far from a random alloy's. The layers share an AO plane at one interface and a BO₂ plane at the other, and the barriers are the mean of the two. Those planes leave no charge even where the cations' valences differ, so any electron gas is left out.", "definitions": "The barrier for electrons is the second layer's conduction edge less the first's, and that for holes is the first's valence edge less the second's. Of the four methods, the last is the result, and the only one that the check against measurements speaks of. The substrate only sets the lattice in the plane. Strain is positive under tension, against a lattice that in an alloy is interpolated linearly between calculated ones.", "barriers_from_the_first_layer_into_the_second_eV": {"r²SCAN": {"electrons": -1.464, "holes": 0.012}, "HSE06": {"electrons": -1.232, "holes": 0.0}, "dielectric-dependent hybrid": {"electrons": -1.271, "holes": -0.018}, "that hybrid with spin–orbit coupling": {"electrons": -0.766, "holes": -0.055}}, "calculated_alignment": "between straddling and staggered, as one barrier is under 0.1 eV", "layers": [{"material": "BiScO₃", "is_an_ordered_model_of_an_alloy": false, "strains_along_the_cell_vectors_in_the_plane_percent": [0.0, 0.0], "principal_strains_in_the_plane_percent": [0.0, 0.0], "strain_along_the_growth_percent": -0.16, "mean_bonds_A": {"Sc–O": 2.121}, "mean_B_O_B_angles_degrees": {"in the plane": 143.6, "across the plane": 142.8}, "electronic_permittivity_r2scan": 6.05, "share_of_exact_exchange": 0.165, "orbitals_of_the_edges_r2scan": {"valence": {"O 2p": 0.789, "Sc 4s": 0.006, "Sc 3d": 0.02, "Bi 6s": 0.156, "Bi 6p": 0.023}, "conduction": {"O 2s": 0.134, "O 2p": 0.118, "Sc 3s": 0.005, "Sc 4s": 0.014, "Sc 3d": 0.204, "Bi 6p": 0.523}}, "gap_eV": {"r²SCAN": 3.247, "HSE06": 3.88, "dielectric-dependent hybrid": 3.983, "that hybrid with spin–orbit coupling": 3.488}, "structure_before_relaxing_A": {"symbols": ["O", "O", "O", "O", "O", "O", "O", "O", "O", "O", "O", "O", "Sc", "Sc", "Sc", "Sc", "Bi", "Bi", "Bi", "Bi"], "cell": [[5.697, 0.0, 0.0], [0.0, 5.697, 0.0], [0.0, 0.0, 8.057]], "positions": [[1.281825, 1.566675, -0.201419], [4.130325, 1.281825, 0.201419], [1.566675, 4.415175, -0.201419], [4.415175, 4.130325, 0.201419], [0.284858, 0.0, 2.01425], [2.563642, 2.8485, 2.01425], [1.281825, 1.566675, 4.229919], [4.130325, 1.281825, 3.827081], [1.566675, 4.415175, 4.229919], [4.415175, 4.130325, 3.827081], [-0.284858, 0.0, 6.04275], [3.133358, 2.8485, 6.04275], [0.0, 0.0, 0.0], [2.8485, 2.8485, 0.0], [0.0, 0.0, 4.0285], [2.8485, 2.8485, 4.0285], [2.8485, 0.0, 2.01425], [0.0, 2.8485, 2.01425], [2.8485, 0.0, 6.04275], [0.0, 2.8485, 6.04275]]}, "structure_after_relaxing_A": {"symbols": ["O", "O", "O", "O", "O", "O", "O", "O", "O", "O", "O", "O", "Sc", "Sc", "Sc", "Sc", "Bi", "Bi", "Bi", "Bi"], "cell": [[5.697, 0.0, 0.0], [0.0, 5.697, 0.0], [0.0, 0.0, 8.04404]], "positions": [[1.068985, 1.7568, 7.595729], [3.917485, 1.0917, 0.448311], [1.779515, 4.6053, 7.595729], [4.628015, 3.9402, 0.448311], [0.65418, 0.176827, 2.01101], [2.19432, 3.025327, 2.01101], [1.068985, 1.7568, 4.470331], [3.917485, 1.0917, 3.573709], [1.779515, 4.6053, 4.470331], [4.628015, 3.9402, 3.573709], [5.04282, -0.176827, 6.03303], [3.50268, 2.671673, 6.03303], [0.0, -0.0, -0.0], [2.8485, 2.8485, -0.0], [0.0, -0.0, 4.02202], [2.8485, 2.8485, 4.02202], [2.891847, -0.20082, 2.01101], [-0.043347, 2.64768, 2.01101], [2.805153, 0.20082, 6.03303], [0.043347, 3.04932, 6.03303]]}}, {"material": "Sr₀.₅Pb₀.₅Zr₀.₂₅Ti₀.₇₅O₃", "is_an_ordered_model_of_an_alloy": true, "strains_along_the_cell_vectors_in_the_plane_percent": [1.46, 1.46], "principal_strains_in_the_plane_percent": [1.46, 1.46], "strain_along_the_growth_percent": -0.99, "mean_bonds_A": {"Zr–O": 2.082, "Ti–O": 1.987}, "mean_B_O_B_angles_degrees": {"in the plane": 168.4, "across the plane": 165.0}, "electronic_permittivity_r2scan": 6.09, "share_of_exact_exchange": 0.164, "orbitals_of_the_edges_r2scan": {"valence": {"O 2p": 0.764, "Pb 6s": 0.228, "Pb 6p": 0.005}, "conduction": {"O 2p": 0.006, "Ti 3d": 0.991}}, "gap_eV": {"r²SCAN": 1.795, "HSE06": 2.648, "dielectric-dependent hybrid": 2.694, "that hybrid with spin–orbit coupling": 2.667}, "structure_before_relaxing_A": {"symbols": ["O", "O", "O", "O", "O", "O", "O", "O", "O", "O", "O", "O", "Zr", "Ti", "Ti", "Ti", "Sr", "Pb", "Sr", "Pb"], "cell": [[5.697, 0.0, 0.0], [0.0, 5.697, 0.0], [0.0, 0.0, 7.872222]], "positions": [[1.281825, 1.566675, -0.196801], [4.130325, 1.281825, 0.196801], [1.566675, 4.415175, -0.196801], [4.415175, 4.130325, 0.196801], [0.284857, 0.0, 1.968055], [2.563643, 2.8485, 1.968055], [1.281825, 1.566675, 4.132912], [4.130325, 1.281825, 3.73931], [1.566675, 4.415175, 4.132912], [4.415175, 4.130325, 3.73931], [-0.284857, 0.0, 5.904166], [3.133357, 2.8485, 5.904166], [0.0, 0.0, 0.0], [2.8485, 2.8485, 0.0], [0.0, 0.0, 3.936111], [2.8485, 2.8485, 3.936111], [2.8485, 0.0, 1.968055], [0.0, 2.8485, 1.968055], [2.8485, 0.0, 5.904166], [0.0, 2.8485, 5.904166]]}, "structure_after_relaxing_A": {"symbols": ["O", "O", "O", "O", "O", "O", "O", "O", "O", "O", "O", "O", "Zr", "Ti", "Ti", "Ti", "Sr", "Pb", "Sr", "Pb"], "cell": [[5.697, 0.0, 0.0], [-0.0, 5.697, 0.0], [-0.001968, -0.009597, 7.862139]], "positions": [[1.459633, 1.470287, 7.640587], [4.169361, 1.412813, 0.197349], [1.525671, 4.27459, 7.66479], [4.235399, 4.217116, 0.221553], [0.280959, 0.007962, 2.045898], [2.613338, 2.838262, 1.993149], [1.432989, 1.411328, 4.127643], [4.257507, 1.407243, 3.749371], [1.437525, 4.280159, 4.112768], [4.262043, 4.276075, 3.734496], [5.414073, -0.01756, 5.816241], [3.081694, 2.84914, 5.868991], [0.0, 0.0, 0.0], [2.8485, 2.8485, 0.0], [-0.000984, -0.004799, 3.93107], [2.847516, 2.843701, 3.93107], [2.840254, -0.011822, 2.007559], [-0.097652, 2.845765, 2.035783], [2.854778, 0.002225, 5.854581], [0.095685, 2.841637, 5.826356]]}}], "superlattice": {"thicknesses_A": {"BiScO₃": 22.1, "Sr₀.₅Pb₀.₅Zr₀.₂₅Ti₀.₇₅O₃": 25.6}, "atoms_held": [1, 3, 6, 8, 11, 14, 17, 20, 23, 26, 29, 31, 34, 36, 39, 42, 45, 48, 51, 53, 56, 59, 63, 66, 70, 73, 76, 79, 82, 85, 89, 92, 95, 98, 102, 105, 108, 111, 115, 118], "structure_before_relaxing_A": {"symbols": ["O", "O", "O", "O", "O", "O", "O", "O", "O", "O", "O", "O", "O", "O", "O", "O", "O", "O", "O", "O", "O", "O", "O", "O", "O", "O", "O", "O", "O", "O", "O", "O", "O", "Sc", "Sc", "Sc", "Sc", "Sc", "Sc", "Sc", "Sc", "Sc", "Sc", "Sc", "Bi", "Bi", "Bi", "Bi", "Bi", "Bi", "Bi", "Bi", "Bi", "Bi", "Bi", "O", "O", "O", "O", "O", "O", "O", "O", "O", "O", "O", "O", "O", "O", "O", "O", "O", "O", "O", "O", "O", "O", "O", "O", "O", "O", "O", "O", "O", "O", "O", "O", "O", "O", "O", "O", "O", "O", "O", "Zr", "Zr", "Zr", "Ti", "Ti", "Ti", "Ti", "Ti", "Ti", "Ti", "Ti", "Ti", "Ti", "Sr", "Sr", "Sr", "Pb", "Pb", "Pb", "Sr", "Sr", "Sr", "Sr", "Pb", "Pb", "Pb"], "cell": [[5.697, 0.0, 0.0], [0.0, 5.697, 0.0], [-0.006396, -0.03119, 47.673062]], "positions": [[1.062589, 1.72561, 47.224751], [1.068985, 1.7568, 7.595729], [1.068985, 1.7568, 15.639769], [3.917485, 1.0917, 8.492351], [3.917485, 1.0917, 16.536391], [1.773119, 4.57411, 47.224751], [1.779515, 4.6053, 7.595729], [1.779515, 4.6053, 15.639769], [4.628015, 3.9402, 8.492351], [4.628015, 3.9402, 16.536391], [0.65418, 0.176827, 2.01101], [0.65418, 0.176827, 10.05505], [0.65418, 0.176827, 18.09909], [2.19432, 3.025327, 2.01101], [2.19432, 3.025327, 10.05505], [2.19432, 3.025327, 18.09909], [1.068985, 1.7568, 4.470331], [1.068985, 1.7568, 12.514371], [1.068985, 1.7568, 20.558411], [3.917485, 1.0917, 3.573709], [3.917485, 1.0917, 11.617749], [3.917485, 1.0917, 19.661789], [1.779515, 4.6053, 4.470331], [1.779515, 4.6053, 12.514371], [1.779515, 4.6053, 20.558411], [4.628015, 3.9402, 3.573709], [4.628015, 3.9402, 11.617749], [4.628015, 3.9402, 19.661789], [5.04282, 5.520173, 6.03303], [5.04282, 5.520173, 14.07707], [3.50268, 2.671673, 6.03303], [3.50268, 2.671673, 14.07707], [3.50268, 2.671673, 22.12111], [0.0, 0.0, 0.0], [0.0, 0.0, 8.04404], [0.0, 0.0, 16.08808], [2.8485, 2.8485, 8.04404], [2.8485, 2.8485, 16.08808], [0.0, 0.0, 4.02202], [0.0, 0.0, 12.06606], [0.0, 0.0, 20.1101], [2.8485, 2.8485, 4.02202], [2.8485, 2.8485, 12.06606], [2.8485, 2.8485, 20.1101], [2.891847, 5.49618, 2.01101], [2.891847, 5.49618, 10.05505], [2.891847, 5.49618, 18.09909], [5.653653, 2.64768, 2.01101], [5.653653, 2.64768, 10.05505], [5.653653, 2.64768, 18.09909], [2.805153, 0.20082, 6.03303], [2.805153, 0.20082, 14.07707], [0.043347, 3.04932, 6.03303], [0.043347, 3.04932, 14.07707], [0.043347, 3.04932, 22.12111], [1.461109, 1.477485, 23.865093], [1.459141, 1.467888, 31.727232], [1.457173, 1.458291, 39.589371], [4.168869, 1.410414, 24.283994], [4.166901, 1.400817, 32.146133], [4.164933, 1.39122, 40.008272], [4.169361, 1.412813, 0.197349], [1.527147, 4.281788, 23.889296], [1.525179, 4.272191, 31.751435], [1.523211, 4.262594, 39.613574], [4.234907, 4.214717, 24.308198], [4.232939, 4.20512, 32.170337], [4.230971, 4.195523, 40.032476], [4.235399, 4.217116, 0.221553], [0.280467, 0.005563, 26.132543], [0.278499, -0.004034, 33.994682], [0.276531, -0.013631, 41.856821], [2.612846, 2.835863, 26.079794], [2.610878, 2.826266, 33.941933], [2.60891, 2.816669, 41.804072], [1.432497, 1.408929, 28.214288], [1.430529, 1.399332, 36.076427], [1.428561, 1.389735, 43.938566], [4.257015, 1.404844, 27.836016], [4.255047, 1.395247, 35.698155], [4.253079, 1.38565, 43.560294], [1.437033, 4.27776, 28.199413], [1.435065, 4.268163, 36.061552], [1.433097, 4.258566, 43.923691], [4.261551, 4.273676, 27.821141], [4.259583, 4.264079, 35.68328], [4.257615, 4.254482, 43.545419], [5.415549, -0.010362, 22.040747], [5.413581, 5.677041, 29.902886], [5.411613, 5.667444, 37.765025], [5.409645, 5.657847, 45.627164], [3.081202, 2.846741, 29.955636], [3.079234, 2.837144, 37.817775], [3.077266, 2.827547, 45.679914], [-0.000492, -0.002399, 24.086645], [-0.00246, -0.011996, 31.948784], [-0.004428, -0.021593, 39.810923], [2.848008, 2.846101, 24.086645], [2.84604, 2.836504, 31.948784], [2.844072, 2.826907, 39.810923], [2.8485, 2.8485, -0.0], [-0.001476, -0.007198, 28.017715], [-0.003444, -0.016795, 35.879854], [-0.005412, -0.026392, 43.741993], [2.847024, 2.841302, 28.017715], [2.845056, 2.831705, 35.879854], [2.843088, 2.822108, 43.741993], [2.839762, -0.014221, 26.094204], [2.837794, 5.673182, 33.956343], [2.835826, 5.663585, 41.818482], [5.598856, 2.843366, 26.122428], [5.596888, 2.833769, 33.984567], [5.59492, 2.824172, 41.846706], [2.856254, 0.009423, 22.079087], [2.854286, -0.000174, 29.941226], [2.852318, -0.009771, 37.803365], [2.85035, -0.019368, 45.665504], [0.095193, 2.839238, 29.913001], [0.093225, 2.829641, 37.77514], [0.091257, 2.820044, 45.637279]]}, "structure_after_relaxing_A": {"symbols": ["O", "O", "O", "O", "O", "O", "O", "O", "O", "O", "O", "O", "O", "O", "O", "O", "O", "O", "O", "O", "O", "O", "O", "O", "O", "O", "O", "O", "O", "O", "O", "O", "O", "Sc", "Sc", "Sc", "Sc", "Sc", "Sc", "Sc", "Sc", "Sc", "Sc", "Sc", "Bi", "Bi", "Bi", "Bi", "Bi", "Bi", "Bi", "Bi", "Bi", "Bi", "Bi", "O", "O", "O", "O", "O", "O", "O", "O", "O", "O", "O", "O", "O", "O", "O", "O", "O", "O", "O", "O", "O", "O", "O", "O", "O", "O", "O", "O", "O", "O", "O", "O", "O", "O", "O", "O", "O", "O", "O", "Zr", "Zr", "Zr", "Ti", "Ti", "Ti", "Ti", "Ti", "Ti", "Ti", "Ti", "Ti", "Ti", "Sr", "Sr", "Sr", "Pb", "Pb", "Pb", "Sr", "Sr", "Sr", "Sr", "Pb", "Pb", "Pb"], "cell": [[5.697, 0.0, 0.0], [0.0, 5.697, 0.0], [-0.006396, -0.03119, 47.673062]], "positions": [[1.377572, 1.613217, 47.423384], [1.068985, 1.7568, 7.595729], [1.04669, 1.772311, 15.652872], [3.917485, 1.0917, 8.492351], [3.917169, 1.098391, 16.545129], [1.817319, 4.500554, 47.536673], [1.779515, 4.6053, 7.595729], [1.764196, 4.604434, 15.621793], [4.628015, 3.9402, 8.492351], [4.622584, 3.951028, 16.545016], [0.602424, 0.124919, 2.020366], [0.65418, 0.176827, 10.05505], [0.644897, 0.247304, 18.054087], [2.430075, 3.071387, 1.969754], [2.19432, 3.025327, 10.05505], [2.20218, 2.970296, 18.065782], [1.155761, 1.726201, 4.498482], [1.068985, 1.7568, 12.514371], [1.02613, 1.783792, 20.476203], [4.148079, 1.269315, 3.458249], [3.917485, 1.0917, 11.617749], [3.89202, 1.072573, 19.683757], [1.834608, 4.617676, 4.419546], [1.779515, 4.6053, 12.514371], [1.733743, 4.601408, 20.36147], [4.634829, 3.964983, 3.604362], [4.628015, 3.9402, 11.617749], [4.678395, 3.857196, 19.889021], [5.049453, 5.520181, 6.031125], [5.04282, 5.520173, 14.07707], [3.518433, 2.663304, 6.043138], [3.50268, 2.671673, 14.07707], [3.336697, 2.785446, 22.14637], [0.056531, -0.079543, 0.039328], [0.0, 0.0, 8.04404], [-0.020461, -0.006755, 16.060222], [2.8485, 2.8485, 8.04404], [2.859996, 2.862739, 16.081757], [0.010172, 0.000695, 4.011285], [-0.0, 0.0, 12.06606], [0.044244, 0.025819, 20.066325], [2.870922, 2.830739, 4.024679], [2.8485, 2.8485, 12.06606], [2.751625, 2.859946, 20.101403], [2.770054, 5.294115, 1.858773], [2.891847, 5.49618, 10.05505], [2.863988, 5.531922, 18.130229], [5.424725, 2.577378, 2.030119], [5.653653, 2.64768, 10.05505], [5.687449, 2.599607, 18.083245], [2.791093, 0.181431, 6.040053], [2.805153, 0.20082, 14.07707], [0.041975, 3.031986, 6.005626], [0.043347, 3.04932, 14.07707], [-0.173998, 3.15984, 21.91087], [1.419952, 1.580859, 23.85422], [1.459141, 1.467888, 31.727232], [1.380401, 1.540309, 39.605403], [4.146137, 1.362283, 24.37275], [4.166901, 1.400817, 32.146133], [4.107652, 1.363766, 39.989909], [4.121278, 1.361647, 0.319289], [1.6534, 4.397632, 23.90803], [1.525179, 4.272191, 31.751435], [1.557191, 4.33043, 39.638518], [4.353956, 4.151685, 24.377037], [4.232939, 4.20512, 32.170337], [4.240687, 4.187702, 40.0033], [4.466026, 4.060175, 0.411092], [0.313907, 0.107434, 26.161446], [0.278499, -0.004034, 33.994682], [0.25024, 0.158286, 41.873081], [2.617375, 2.897359, 26.082371], [2.610878, 2.826266, 33.941933], [2.600421, 2.86206, 41.801611], [1.489643, 1.46001, 28.249681], [1.430529, 1.399332, 36.076427], [1.456415, 1.505245, 43.940797], [4.233632, 1.481185, 27.829115], [4.255047, 1.395247, 35.698155], [4.218231, 1.471069, 43.582187], [1.439838, 4.336649, 28.215977], [1.435065, 4.268163, 36.061552], [1.446898, 4.362879, 43.885451], [4.286364, 4.344142, 27.860207], [4.259583, 4.264079, 35.68328], [4.261025, 4.343882, 43.596234], [5.302032, -0.195231, 22.08563], [5.418065, 5.830695, 29.903059], [5.411613, 5.667444, 37.765025], [5.444094, 5.832155, 45.650328], [3.107652, 2.876495, 29.976493], [3.079234, 2.837144, 37.817775], [3.112561, 2.873264, 45.722395], [-0.008018, 0.03606, 24.113876], [-0.00246, -0.011996, 31.948784], [0.000119, -0.063981, 39.815273], [2.807539, 2.892286, 24.162681], [2.84604, 2.836504, 31.948784], [2.878817, 2.808255, 39.799609], [2.809324, 2.782764, -0.044659], [0.018177, -0.183094, 28.023961], [-0.003444, -0.016795, 35.879854], [0.000551, -0.201163, 43.784165], [2.843915, 2.714906, 28.054203], [2.845056, 2.831705, 35.879854], [2.862708, 2.7294, 43.722728], [2.84942, -0.081825, 26.119669], [2.837794, 5.673182, 33.956343], [2.84465, 5.578117, 41.810675], [5.569453, 2.726655, 26.084664], [5.596888, 2.833769, 33.984567], [5.741998, 2.61629, 41.842219], [2.810188, 0.201064, 22.137719], [2.864432, -0.073816, 29.961113], [2.852318, -0.009771, 37.803365], [2.878502, -0.046876, 45.627565], [0.04656, 2.675781, 29.926241], [0.093225, 2.829641, 37.77514], [0.002603, 2.588145, 45.672865]]}}, "run_times": ["r²SCAN relaxation of a strained layer in the DFT code, 4 runs (20 atoms): 30 to 237 s each on 16 vCPUs (AMD EPYC, Intel Xeon).", "r²SCAN bands and permittivity of a strained layer in the DFT code, 2 runs (20 atoms): 56 to 307 s each on 16 vCPUs (AMD EPYC, Intel Xeon).", "r²SCAN, HSE06, dielectric-dependent hybrid and spin–orbit levels of a strained layer in the DFT code, 2 runs (20 atoms): 180 to 326 s each on 16 vCPUs (AMD EPYC, Intel Xeon).", "r²SCAN relaxation of the superlattice (120 atoms): 380 s on 16 vCPUs (AMD EPYC)."]}